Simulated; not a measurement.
{"formula": "BaSr2F6", "space_group": "I4/mmm", "property": "point defect", "of": {"defect": "Ba on Sr's site"}, "method": {"name": "r²SCAN supercell at one k-point, searched from several starting structures in PBEsol, corrected for its size, and set against HSE06's band edges", "program": "VASP 6.6.1, with our DFT code for the band edges and the permittivity, and pydefect 0.10.1 for the correction"}, "notes": ["An electron that might trap itself beside it wasn't sought. Only the nearest neighbours are listed, so longer bonds may be left out.", "The remaining notes are on the crystal's structure and ground state.", "The gap of a halide in r²SCAN is typically 25 to 35% too narrow, by our tests."], "caution": "Some of these results are doubtful; see the notes after them.", "values": {"stable_charges": null, "transition_levels": null, "formation_energy_with_fermi_level_at_valence_band_top_eV": null, "formation_energy_with_fermi_level_in_mid_gap_eV": null}, "structure": {"cell": {"a": 4.177, "c": 17.895}, "sites": [["Ba", "2a", 0, 0, 0], ["Sr", "4e", 0, 0, 0.3295], ["F", "4d", 0, 0.5, 0.25], ["F", "8g", 0, 0.5, 0.0904]], "relaxed_in": "r²SCAN", "starting_structure": "a calculated one from the Alexandria database"}, "ground_state": {"method": "r²SCAN", "program": "our DFT code", "energy_above_hull_meV_per_atom": 14, "magnetic_order": "none"}, "notes_on_the_results": {"notes": ["Charges from +2 to −2 were calculated, in a supercell of 81 atoms whose images lie 12.5 Å apart. There, at one mean-value k-point, away from Γ, VASP relaxed 14 defect structures with PBEsol, and then, with r²SCAN, the best at each charge that the defect held. A relaxation stops, often at its first step in the second functional, once it is predicted to gain under 4 meV more in the first or 8 meV in the second, and that gain is counted. One that runs out of steps may have up to 50 meV left. The size correction (after Kumagai and Oba) uses a static permittivity of 7.1.", "The band edges are HSE06's, by our DFT code, 8.7 eV apart. Aligned by the mean electrostatic potential, HSE06's valence-band top lies 1.03 eV below r²SCAN's, and its conduction-band bottom 0.41 eV above r²SCAN's, whose gap is 7.23 eV with the supercell's settings. Unless it is said below, a deep level stays put while those edges move, so its depth changes by that edge's shift.", "The defect's levels aren't settled, since at a charge of +2 a run didn't finish or didn't settle.", "The study goes on without counting those runs of the defect, so none of the numbers below is settled. That leaves no calculated state at a charge of +2, though one there may be stable. It may lie far lower, so any formation energy below may be far too high, and any charge beyond those that were calculated is a guess. As the Fermi level rises through the gap, the defect's charge goes from +1 to 0, then −1. (+1/0) lies 1.76 eV above the valence-band top and 6.90 eV below the conduction-band bottom: its hole traps itself on a pair of F that were 2.81 Å apart. That comes from the closed shell's own orbital, counted from the band edge, which avoids the self-interaction that spreads such a carrier. This level moves with that edge, so HSE06's shift is no part of its depth. This study doesn't try the perfect crystal, which may trap a hole as deeply by itself. (0/−1) lies 8.24 eV above the valence-band top and 0.42 eV below the conduction-band bottom.", "At a charge of 0, it has 8 F at 2.64 Å, where Sr had 8 F at 2.53 Å. At a charge of −1, with one unpaired electron and 68% of the atoms' spin on five Ba, it has 8 F at 2.64 to 2.69 Å, where Sr had 8 F at 2.53 Å. At a charge of +1 the defect has the trapped hole. It is shared by two F, which close from 2.81 to 1.99 Å and hold 49% and 48% of its orbital.", "Formation energy, not settled: 0.26 eV with the Fermi level in mid-gap (−1.50 eV at the valence-band top and −0.16 eV at the conduction-band bottom), under the conditions of growth that favour the defect most, with chemical potentials, counted from the elements at 0 K, of −10.37 eV for Ba and −10.54 eV for Sr, in equilibrium with solid BaF₂ from the Materials Project and solid SrF₂ from the Materials Project. Where the energy is below zero, the defect would form until it had moved the Fermi level. These energies put the crystal 14 meV per atom above its competing phases of other formulas, which is within the functional's error, so it is taken as level with them, which narrows the chemical potentials' range or fixes them.", "At a charge of +1 the defect can capture an electron from the conduction-band bottom, which frees 6.90 eV. Its luminescence isn't settled, since its levels aren't, so these numbers are only for information. The atoms then move, by 4.7 amu^½ Å in mass-weighted distance, and give 2.64 eV to phonons, so the emission peaks at 4.26 eV. Of that relaxation, 0.53 eV is the correction for the cell's size, mostly for the ions' polarisation beyond it. The motion and its forces are only those within the cell. By the forces that set off that motion, the phonons' mean energy is 50 meV, and so the Huang–Rhys factor is 53. That makes the band 0.86 eV wide at half its height in the cold, and 0.99 eV at 300 K. The two states' parabolas cross 1.7 eV up, which is the classical barrier to capture without light. Any error in HSE06's gap passes into these energies.", "At a charge of +2 at least one starting structure didn't settle, or rearranged the whole cell, and is left out."], "on_the_method": {"known_error": "This sort of defect wasn't checked systematically, but donors' levels deeper than 0.1 eV were 0.4 eV from measured ones on average, and anion vacancies' 0.6 eV; formation energies were 0.5 eV off for Schottky and Frenkel pairs, nearly all in halides, and a like calculation of neutral oxygen vacancies was 0.8 eV off."}}, "run_times": {"this_property": ["Our DFT code, r²SCAN single point (9 atoms, 64 k-points): 6 s on 4 vCPUs (AMD EPYC).", "Our DFT code, HSE06 single point with band energies (9 atoms, 75 k-points, bands at 4 k-points): 39 s on 16 vCPUs (AMD EPYC).", "Our DFT code, r²SCAN single point with band energies (9 atoms, 147 k-points, bands at 4 k-points): 7 s on 4 vCPUs (AMD EPYC).", "Our DFT code, r²SCAN DFPT Γ-point phonons, permittivity and Born charges with their ground state (9 atoms, 64 k-points, further k-points of its own for the field's response): 15 s on 16 vCPUs (AMD EPYC).", "pydefect, finite-size charge corrections, 16 runs: 2 to 3 s each on 4 vCPUs, summing to 36 s.", "Its runs, timed or not, include those on the perfect crystal, and any on an element, but not those behind its hull of competing phases."]}}